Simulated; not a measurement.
{"formula": "Ba2PdCmO6", "space_group": "Fm-3m", "property": "electric field gradients and quadrupole couplings", "method": {"name": "r²SCAN", "program": "dft", "known_error": "In our tests on 74 crystals, none a known magnet or with a U, 83 quadrupole couplings lay typically 10% from the measured ones, but small ones can be far off, and in four salts with nearly degenerate d orbitals Fe's Mössbauer splittings were mostly 1.6 to 3 times too large."}, "notes": ["The gradients are for atoms at rest. Vzz is the tensor's principal value of largest size. A coupling is the size of eQVzz/h, for the isotope's tabulated quadrupole moment Q (Stone, IAEA, INDC(NDS)-0833, 2021).", "Spin–orbit coupling is left out, which can move the gradients at and beside Cm. In our tests it moved some heavy elements' by next to nothing, and Bi's in Bi₂Se₃ by over half.", "The gradients are those of the magnetic state, whose order, uneven filling of the orbitals or slight distortion can give a site a gradient or an asymmetry that the structure's symmetry forbids. Where it makes a site's atoms differ, the largest is given. An NQR line leaves out the hyperfine field of that order, which would split it.", "The remaining notes are on the crystal's structure and ground state.", "Nearly all the compounds of Cm from which the hull is built are copies of like elements' compounds, so a missing competing phase is likelier than usual.", "Without a U, r²SCAN can turn an insulating oxide or halide with moments into a metal.", "r²SCAN can choose the wrong magnetic order in a metal."], "values": {"sites": {"Ba": {"Vzz_1e21_V_per_m2": 0.0}, "Pd": {"Vzz_1e21_V_per_m2": 0.0}, "Cm": {"Vzz_1e21_V_per_m2": 0.0}, "O": {"Vzz_1e21_V_per_m2": 12.0, "asymmetry": 0.0, "Vzz_axis": "along ⟨100⟩ (along its bonds to Cm and Pd)", "isotope": "17O", "quadrupole_coupling_size_MHz": 7.44, "highest_NQR_line_MHz": 2.23}}}, "structure": {"cell": {"a": 8.382}, "sites": [["Ba", "8c", 0.25, 0.25, 0.25], ["Pd", "4a", 0, 0, 0], ["Cm", "4b", 0.5, 0.5, 0.5], ["O", "24e", 0.2403, 0, 0]], "relaxed_in": "r²SCAN", "starting_structure": "a guess, made by putting other elements into another crystal's structure, with its cell estimated from like compounds, by learned potentials and a fit to DFT's volumes"}, "ground_state": {"method": "r²SCAN", "program": "dft", "energy_above_hull_meV_per_atom": 9, "magnetic_order": "ferromagnetic"}, "notes_on_the_results": {"notes": ["Among the atoms of O, Vzz lies along 3 different directions.", "By Löwdin's projections, O's p orbital along the axis of Vzz holds 1.42 electrons, and the two across it 1.73 each on average. These counts move charge from anions to cations, so they compare only between sites with like neighbours, and to about 0.03 electron. In our tests such counts followed large changes of a gradient, but not always those of about 10%."]}, "run_times": {"this_property": ["r²SCAN single point with electric field gradients, 2 runs (10 atoms, spin-polarised): 21 s (11×11×11 k-mesh) and 24 s (14×14×14 k-mesh) on 16 vCPUs (Intel Xeon).", "r²SCAN single point (10 atoms, 9×9×9 k-mesh, spin-polarised): 42 s on 4 vCPUs (Intel Xeon).", "Together these used 15 vCPU-minutes."]}}